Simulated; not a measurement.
{"formula": "La6Ni3Ag", "space_group": "P2_1/m", "property": "electric field gradients and quadrupole couplings", "method": {"name": "r²SCAN", "program": "our DFT code", "known_error": "In our tests on 74 crystals, none a known magnet or with a U, 83 quadrupole couplings lay typically 10% from the measured ones, but small ones can be far off, and in four salts with nearly degenerate d orbitals Fe's Mössbauer splittings were mostly 1.6 to 3 times too large."}, "notes": ["The gradients are for atoms at rest. Vzz is the tensor's principal value of largest size. A coupling is the size of eQVzz/h, for the isotope's tabulated quadrupole moment Q (Stone, IAEA, INDC(NDS)-0833, 2021). A site's number counts its element's sites in the structure's order.", "The gradients are those of the magnetic state, whose order, uneven filling of the orbitals or slight distortion can give a site a gradient or an asymmetry that the structure's symmetry forbids. Where it makes a site's atoms differ, the largest is given. An NQR line leaves out the hyperfine field of that order, which would split it."], "caution": "Some of these results are doubtful; see the notes after them.", "values": {"sites": {"La1": {"Vzz_1e21_V_per_m2": -8.46, "asymmetry": 0.57, "Vzz_axis": "towards a neighbouring Ni", "isotope": "139La", "quadrupole_coupling_size_MHz": 42.1, "highest_NQR_line_MHz": 8.72}, "La2": {"Vzz_1e21_V_per_m2": 5.66, "asymmetry": 0.74, "Vzz_axis": "at 57° to its shortest bond (to Ni)", "isotope": "139La", "quadrupole_coupling_size_MHz": 28.2, "highest_NQR_line_MHz": 5.69}, "La3": {"Vzz_1e21_V_per_m2": -2.9, "asymmetry": 0.46, "Vzz_axis": "at 72° to its shortest bond (to Ni)", "isotope": "139La", "quadrupole_coupling_size_MHz": 14.4, "highest_NQR_line_MHz": 3.02}, "La4": {"Vzz_1e21_V_per_m2": 8.49, "asymmetry": 0.3, "Vzz_axis": "at 62° to its shortest bond (to Ni)", "isotope": "139La", "quadrupole_coupling_size_MHz": 42.3, "highest_NQR_line_MHz": 8.98}, "La5": {"Vzz_1e21_V_per_m2": -4.76, "asymmetry": 0.36, "Vzz_axis": "at 49° to its shortest bond (to Ni)", "isotope": "139La", "quadrupole_coupling_size_MHz": 23.7, "highest_NQR_line_MHz": 5.01}, "La6": {"Vzz_1e21_V_per_m2": -4.01, "asymmetry": 0.16, "Vzz_axis": "at 64° to its shortest bond (to Ni)", "isotope": "139La", "quadrupole_coupling_size_MHz": 20.0, "highest_NQR_line_MHz": 4.27}, "Ni1": {"Vzz_1e21_V_per_m2": -9.14, "asymmetry": 0.16, "isotope": "61Ni", "quadrupole_coupling_size_MHz": 35.8, "highest_NQR_line_MHz": 18.0}, "Ni2": {"Vzz_1e21_V_per_m2": 4.97, "asymmetry": 0.63, "isotope": "61Ni", "quadrupole_coupling_size_MHz": 19.5, "highest_NQR_line_MHz": 10.4}, "Ni3": {"Vzz_1e21_V_per_m2": -3.46, "asymmetry": 0.61, "isotope": "61Ni", "quadrupole_coupling_size_MHz": 13.6, "highest_NQR_line_MHz": 7.19}, "Ag": {"Vzz_1e21_V_per_m2": 2.5, "asymmetry": 0.14}}}, "structure": {"cell": {"a": 10.999, "b": 3.904, "c": 14.226, "beta": 109.84}, "sites": [["La", "2e", 0.0075, 0.25, 0.1175], ["La", "2e", 0.2435, 0.25, 0.8016], ["La", "2e", 0.3268, 0.25, 0.3273], ["La", "2e", 0.3331, 0.25, 0.5864], ["La", "2e", 0.6556, 0.25, 0.932], ["La", "2e", 0.944, 0.25, 0.5953], ["Ni", "2e", 0.1669, 0.25, 0.9839], ["Ni", "2e", 0.5726, 0.25, 0.523], ["Ni", "2e", 0.8527, 0.25, 0.3603], ["Ag", "2e", 0.5464, 0.25, 0.2218]], "relaxed_in": "r²SCAN", "starting_structure": "a calculated one from the Alexandria database"}, "ground_state": {"method": "r²SCAN", "program": "our DFT code", "energy_above_hull_meV_per_atom": 61, "magnetic_order": "ferromagnetic", "kind_of_order_is_decided_in_this_method": false}, "notes_on_the_results": {"notes": ["The gradient at Ni1, Ni2 and Ni3 is less sure than the known error says. In our repeats of gradients over 0.3 × 10²¹ V/m² that passed our other checks, our DFT code's and VASP's sizes differed by over a quarter at 17 of 48 sites of Ni and 12 of 44 of Ir, against 4% of all others.", "At Ni1, Ni2, Ni3 and Ag, a coarser mesh of k-points may change the gradient by up to a quarter, or by 0.04 × 10²¹ V/m² where it is small.", "The remaining notes are on the crystal's structure and ground state.", "The magnetic order is undecided, since a rougher run with opposed spins, which are slight within the atomic spheres, ended near or below parallel spins and wasn't followed up. DFT often gives a metal weak moments that the real one lacks, so this one's may not be real."]}, "run_times": {"this_property": ["Our DFT code, r²SCAN single point with electric field gradients, 2 runs (20 atoms, spin-polarised): 3.9 min (168 k-points) and 5.6 min (320 k-points) on 16 vCPUs (Intel Xeon)."]}}